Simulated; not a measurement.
{"formula": "BaSrPtSi", "space_group": "R3m", "property": "relaxed structure and formation energy", "method": {"name": "r²SCAN+rVV10", "program": "our DFT code", "known_error": "On layered crystals in our tests, it missed measured formation enthalpies by 0.08 eV per atom and volumes by 1.9% on average. Its competing phases and elements may have used any of our builds. Put on one zero, their energies agreed within 0.13 meV per atom in nine of ten, but about one magnetic run in fifty ended in another state."}, "notes": ["A learned potential took the relaxation's first steps, and DFT finished it. No distortion of lower symmetry was looked for, except any that an order of spins or orbitals brings, so the crystal may be unstable against one.", "The values with spin–orbit coupling rest on a further run, with no atom moved. All the others leave it out. In our tests on six compounds, our DFT code and VASP differed by 0.01 eV per atom on average in the coupling's effect on the formation energy.", "The hull is built from a list of measured and predicted phases of these elements, in the same method. Most of those were relaxed by a learned potential and then loosely by DFT, which in a few left the potential's cell as it was.", "In our tests the cohesive energies of 22 transition metals missed by 0.4 eV per atom on average, and a compound carries its elements' errors in proportion.", "The states at the Fermi level are averaged over about 0.1 eV.", "Our list of phases has no other structure of this formula, so none was compared."], "structure": {"cell": {"a": 4.284, "c": 25.7}, "sites": [["Ba", "3a", 0, 0, 0], ["Sr", "3a", 0, 0, 0.1663], ["Pt", "3a", 0, 0, 0.4201], ["Si", "3a", 0, 0, 0.7536]], "relaxed_in": "r²SCAN+rVV10", "before_relaxation": {"source": "a calculated one from the Alexandria database", "space_group": "R3m", "cell": {"a": 4.323, "c": 25.699}, "sites": [["Ba", "3a", 0, 0, 0], ["Sr", "3a", 0, 0, 0.1669], ["Pt", "3a", 0, 0, 0.4216], ["Si", "3a", 0, 0, 0.7537]]}}, "values": {"formation_energy_eV_per_atom": -0.741, "energy_above_hull_meV_per_atom": 88, "cohesive_energy_eV_per_atom": 4.52, "band_gap_eV": 0.0, "states_at_fermi_level_per_eV_per_atom": 0.91, "unenhanced_sommerfeld_coefficient_mJ_per_K2_per_mol_of_atoms": 2.15, "density_g_per_cm3": 5.46, "volume_Å3_per_atom": 34.04, "magnetic_order": "none", "formation_energy_with_spin_orbit_eV_per_atom": -0.731, "band_gap_with_spin_orbit_eV": 0.0, "states_at_fermi_level_with_spin_orbit_per_eV_per_atom": 0.96, "dimensions_of_bonding": 2, "is_polar": true, "nearest_neighbours_Å": {"Pt–Si": 2.47, "Sr–Si": 3.21, "Ba–Pt": 3.33}, "neighbours": {"Ba": "3 Pt at 3.33 Å, 3 Si at 3.33 Å, 1 Sr at 4.27 Å and 6 Ba at 4.28 Å", "Sr": "3 Si at 3.21 Å and 3 Pt at 3.21 Å", "Pt": "3 Si at 2.47 Å, 3 Sr at 3.21 Å and 3 Ba at 3.33 Å", "Si": "3 Pt at 2.47 Å, 3 Sr at 3.21 Å and 3 Ba at 3.33 Å"}, "lowest_mixture_of_other_formulas": [{"formula": "SrPtSi", "space_group": "P2_13", "share_of_atoms": 0.562, "formation_energy_eV_per_atom": -1.073, "structure_is_from": "the Materials Project"}, {"formula": "Ba3Pt", "space_group": "R-3", "share_of_atoms": 0.25, "formation_energy_eV_per_atom": -0.534, "structure_is_from": "our own calculations"}, {"formula": "BaSrSi", "space_group": "Pnma", "share_of_atoms": 0.188, "formation_energy_eV_per_atom": -0.494, "structure_is_by_analogy": true}], "energy_above_that_mixture_meV_per_atom": 88}, "notes_on_the_results": {"notes": ["The strongest bonds, judged by their lengths, form layers, and the shortest contact between those is Ba–Sr at 4.95 Å.", "The formation energy is relative to bcc Ba, fcc Sr (ferromagnetic in r²SCAN+rVV10, unlike the real metal; the moments lower that metal by about 8 meV per Sr atom), fcc Pt and diamond Si.", "No moments survive from a start with parallel spins. The first, coarse run had moments, which died in the relaxation."]}, "run_times": {"relaxation_and_ground_state": ["The learned potential PET-MAD, first guess at the structure, which DFT may not use (4 atoms): 12 s on 4 vCPUs (AMD EPYC).", "Our DFT code, r²SCAN+rVV10 single point, 3 runs (4 atoms): from 7 s (256 k-points, light settings) to 14 s (256 k-points, spin-polarised, light settings) on 4 vCPUs (AMD EPYC), summing to 34 s.", "Our DFT code, r²SCAN+rVV10 relaxation, 3 runs (4 atoms): from 24 s (338 k-points, spin-polarised, 7 steps) to 27 s (2,000 k-points, 6 steps) on 16 vCPUs (AMD EPYC), summing to 77 s.", "Our DFT code, r²SCAN+rVV10 single point with band energies (4 atoms, 392 k-points, bands at 180 k-points): 24 s on 4 vCPUs (AMD EPYC).", "Our DFT code, r²SCAN+rVV10 single point with density of states (4 atoms, 1,323 k-points): 14 s on 16 vCPUs (AMD EPYC).", "Our DFT code, r²SCAN+rVV10+SOC single point with density of states (4 atoms, 1,323 k-points): 26 s on 16 vCPUs (AMD EPYC).", "Together these used 36 vCPU-minutes."]}}